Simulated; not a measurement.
{"material": "amorphous La₆₆Ti₂₁Zr₁₃ oxide", "family": "amorphous high-κ oxides", "design": {"base": "La", "second": "Ti", "second_percent": 21, "third": "Zr", "third_percent": 13, "fourth": null, "fourth_percent": 0, "nitrogen": 0}, "nominal_atomic_percent": {"La": 24.72, "O": 62.55, "Ti": 7.87, "Zr": 4.87}, "method": "One cell of this glass, which learned potentials quenched from the melt and DFT then relaxed. One cell's values scatter about the glass's. Springs kept the hot anions from pairing. So fast a quench leaves more disorder than a real glass has, and the composition may really crystallise or unmix. VASP then calculated the cells in r²SCAN+rVV10 at one k-point, without spin. A cell counts as relaxed if no force is over 0.15 eV/Å. A learned potential proposes how the ions follow a strain or a field, and directions in which it slides are pinned. That can leave one cell's modulus a fifth too high. The moduli are Voigt's averages, an upper bound. Neighbours are counted within 1.32 times the cation's usual distance to its three nearest anions, and their means are over the cations. The mean bond length averages each kind of bond's median. The formation energy is from the elements' crystals and molecules, whose runs had their own cutoff and k-meshes, with no correction. The electrons' responses are plain r²SCAN's. The spectrum is of independent electrons on a finer mesh, with the empty bands raised by HSE06's shift. Tauc's line is fitted where α is 30,000 to 200,000 per cm, and no gap is given where it ends well below the cells' lowest transitions. The index is at 633 nm, from ε∞ in a finite field, with that spectrum's dispersion.", "check_against_measurements": {"summary": "Against measurements on dense films and bulk glasses of oxides and oxynitrides, this method's mean error, and its root-mean-square error in a change, were: density 1% low and 5% (45 cases); Young's modulus 18% low and 21% (29 cases); index 1% high and 3% (34 cases); dielectric constant κ 3% low and 37% (76 cases); Tauc gap 13% low and 23% (31 cases, and 1 with no value). Over amorphous materials of all sorts, they were 1% high and 2% for 50 bond lengths, and 1% high and 13% for 53 coordination numbers. No formation energy or thermal conductivity was compared.", "properties": {"density": {"bar": "met", "least_change_taken_as_resolved": "12%"}, "Young's modulus": {"bar": "missed, with an error in a change of 21% (23% among films), against a bar of 11% and 64% for predicting no change", "least_change_taken_as_resolved": "26%"}, "refractive index": {"bar": "missed, with an error in a change of 4.1% among films, against a bar of 3.5% and 19% for predicting no change", "least_change_taken_as_resolved": "7%"}, "dielectric constant κ": {"bar": "missed, with an error in a change of 37% (45% among films), against a bar of 15% and 90% for predicting no change", "least_change_taken_as_resolved": "57%"}, "Tauc gap": {"bar": "missed, with an error in a change of 23%, against a bar of 9% and 39% for predicting no change", "least_change_taken_as_resolved": "26%"}, "mean bond length": {"bar": "missed, with an error in a change of 2.7% among films, against a bar of 2% and 22% for predicting no change", "least_change_taken_as_resolved": "4%"}, "mean coordination number": {"bar": "missed, with an error in a change of 13% (15% among films), against a bar of 10% and 69% for predicting no change", "least_change_taken_as_resolved": "17%"}}}, "known_limit": "In the comparison with measurements, five of nine films with much La or Zr had a calculated κ of 1.6 to 1.8 times the measured one, though two of LaLuO₃ had a third too little. So a rise in κ that comes from adding either may not be real.", "atoms_in_the_cell": {"La": 24, "O": 62, "Ti": 8, "Zr": 5}, "density_g_per_cm3": 5.714, "youngs_modulus_gpa": 82.732, "mean_coordination": 6.432, "mean_bond_length_angstrom": 2.324, "formation_energy_ev_per_atom": -3.665, "static_dielectric_constant": 26.525, "refractive_index": 2.104, "tauc_gap_ev": 4.77, "bulk_modulus_gpa": 77.372, "shear_modulus_gpa": 31.295, "electronic_dielectric_constant": 4.276, "hse06_gap_between_levels_at_gamma_ev": 4.539, "failures": [], "structure_from_the_learned_potential": {"cubic_cell_side_angstrom": 11.445, "positions_angstrom": {"La": [[11.002, 5.461, 2.341], [5.519, 9.168, 8.38], [8.677, 10.924, 6.658], [10.112, 1.774, 0.277], [6.211, 2.49, 0.616], [2.471, 6.345, 4.274], [7.713, 7.665, 0.297], [1.135, 9.743, 2.206], [2.202, 3.479, 1.172], [1.163, 8.403, 7.645], [4.581, 6.27, 1.487], [5.045, 9.957, 1.351], [5.957, 2.219, 8.168], [1.937, 4.443, 9.293], [2.559, 0.653, 9.319], [5.5, 5.697, 6.614], [2.527, 3.023, 6.024], [7.209, 7.55, 4.197], [8.483, 4.22, 9.624], [10.917, 2.197, 3.848], [8.302, 3.602, 5.723], [8.808, 7.428, 7.78], [7.919, 0.201, 3.262], [11.212, 6.922, 10.568]], "O": [[2.694, 2.505, 10.59], [0.795, 7.453, 5.575], [4.659, 1.507, 4.572], [10.274, 0.238, 8.283], [4.301, 2.396, 2.235], [4.714, 7.422, 4.819], [3.919, 4.518, 4.695], [8.539, 6.25, 2.185], [6.882, 5.124, 4.336], [3.917, 8.174, 0.341], [2.93, 11.142, 4.7], [11.281, 7.867, 2.87], [6.874, 7.951, 6.596], [8.525, 2.434, 7.789], [1.952, 2.077, 3.526], [6.181, 6.162, 11.139], [7.969, 1.663, 10.54], [10.615, 3.67, 6.443], [5.963, 4.457, 2.065], [8.383, 3.743, 0.856], [9.393, 4.053, 3.512], [9.323, 10.634, 11.037], [11.422, 3.092, 1.72], [4.221, 9.748, 6.384], [10.591, 3.122, 9.601], [8.72, 9.433, 4.292], [5.521, 0.385, 9.65], [11.015, 8.939, 9.294], [1.837, 5.11, 6.772], [11.037, 6.343, 8.055], [7.771, 10.024, 8.673], [1.38, 2.444, 8.103], [1.167, 8.665, 0.17], [2.91, 8.675, 3.294], [0.586, 1.385, 5.842], [6.306, 0.164, 6.574], [9.92, 0.688, 2.316], [5.473, 10.161, 3.889], [9.63, 6.654, 5.377], [8.958, 6.58, 10.084], [0.458, 0.178, 10.565], [3.723, 5.112, 10.954], [10.235, 9.091, 6.668], [6.191, 8.003, 2.097], [0.246, 10.244, 4.462], [5.103, 6.857, 8.697], [3.032, 11.293, 1.861], [1.487, 10.659, 7.285], [2.368, 5.602, 2.165], [7.687, 5.241, 7.586], [3.12, 9.63, 9.399], [6.741, 0.151, 1.088], [9.03, 1.214, 5.088], [6.38, 9.366, 10.912], [0.58, 4.828, 4.303], [4.326, 4.291, 8.266], [6.203, 3.746, 10.005], [0.663, 5.053, 11.332], [5.995, 3.276, 6.018], [1.943, 7.043, 9.505], [7.166, 2.482, 3.17], [3.841, 1.201, 7.18]], "Ti": [[1.29, 11.203, 5.622], [4.651, 0.163, 5.934], [4.164, 9.155, 4.581], [10.633, 10.627, 9.775], [7.912, 4.516, 2.475], [3.362, 1.068, 3.188], [5.099, 5.313, 9.817], [2.63, 8.36, 10.577]], "Zr": [[5.474, 3.408, 3.93], [7.338, 11.156, 10.42], [11.344, 5.544, 6.187], [10.735, 2.205, 7.875], [10.501, 8.459, 4.739]]}}, "structure_relaxed_by_dft": {"cubic_cell_side_angstrom": 11.449, "positions_angstrom": {"La": [[11.01, 5.462, 2.33], [5.529, 9.18, 8.38], [8.668, 10.934, 6.66], [10.15, 1.775, 0.256], [6.235, 2.497, 0.615], [2.473, 6.345, 4.272], [7.699, 7.634, 0.31], [1.161, 9.737, 2.221], [2.223, 3.474, 1.188], [1.169, 8.418, 7.658], [4.57, 6.266, 1.477], [5.054, 9.949, 1.388], [5.964, 2.207, 8.168], [1.905, 4.45, 9.298], [2.553, 0.668, 9.315], [5.499, 5.688, 6.63], [2.554, 3.032, 6.035], [7.224, 7.544, 4.213], [8.489, 4.232, 9.645], [10.927, 2.201, 3.839], [8.303, 3.606, 5.726], [8.824, 7.432, 7.778], [7.953, 0.197, 3.25], [11.207, 6.949, 10.578]], "O": [[2.656, 2.512, 10.604], [0.808, 7.462, 5.588], [4.655, 1.505, 4.569], [10.268, 0.235, 8.277], [4.31, 2.397, 2.224], [4.722, 7.398, 4.863], [3.922, 4.514, 4.673], [8.56, 6.257, 2.182], [6.889, 5.126, 4.337], [3.891, 8.199, 0.374], [2.925, 11.158, 4.704], [11.311, 7.856, 2.881], [6.886, 7.973, 6.609], [8.533, 2.403, 7.778], [1.948, 2.057, 3.502], [6.166, 6.15, 11.141], [7.981, 1.662, 10.549], [10.616, 3.677, 6.438], [5.974, 4.467, 2.067], [8.398, 3.77, 0.843], [9.4, 4.052, 3.512], [9.33, 10.649, 11.029], [11.434, 3.094, 1.709], [4.181, 9.753, 6.407], [10.595, 3.125, 9.588], [8.729, 9.426, 4.265], [5.522, 0.392, 9.667], [10.998, 8.941, 9.273], [1.849, 5.122, 6.759], [11.051, 6.318, 8.074], [7.756, 10.043, 8.682], [1.379, 2.446, 8.097], [1.144, 8.733, 0.131], [2.953, 8.664, 3.319], [0.596, 1.396, 5.84], [6.295, 0.142, 6.595], [9.944, 0.692, 2.298], [5.491, 10.15, 3.921], [9.642, 6.659, 5.384], [8.947, 6.584, 10.087], [0.46, 0.187, 10.547], [3.712, 5.1, 10.963], [10.235, 9.101, 6.66], [6.179, 7.99, 2.12], [0.24, 10.256, 4.455], [5.1, 6.86, 8.705], [3.04, 11.278, 1.857], [1.462, 10.675, 7.297], [2.361, 5.602, 2.16], [7.688, 5.236, 7.585], [3.115, 9.652, 9.404], [6.74, 0.15, 1.092], [9.037, 1.206, 5.088], [6.379, 9.363, 10.924], [0.573, 4.832, 4.306], [4.305, 4.286, 8.27], [6.204, 3.745, 10.0], [0.628, 5.072, 11.335], [5.987, 3.271, 6.012], [1.945, 7.057, 9.523], [7.176, 2.481, 3.163], [3.843, 1.205, 7.185]], "Ti": [[1.287, 11.211, 5.625], [4.643, 0.158, 5.937], [4.187, 9.132, 4.614], [10.635, 10.635, 9.767], [7.925, 4.524, 2.472], [3.368, 1.066, 3.179], [5.086, 5.304, 9.815], [2.628, 8.387, 10.585]], "Zr": [[5.482, 3.401, 3.927], [7.335, 11.155, 10.444], [11.354, 5.552, 6.184], [10.736, 2.2, 7.863], [10.51, 8.47, 4.733]]}}, "run_times": ["melt and quench on the learned potential PET-MAD-S 1.6 (with VASP's single points, to correct its pressure), 6 runs (99 to 104 atoms): 6,145 to 9,306 s each on 4 vCPUs (AMD EPYC, Intel Xeon).", "r²SCAN+rVV10 relaxation in VASP, 6 runs (99 to 104 atoms): 359 to 1,477 s each on 16 vCPUs (AMD EPYC, Intel Xeon).", "r²SCAN response to a field in VASP, 4 runs (99 to 104 atoms): 2,398 to 4,145 s each on 16 vCPUs (AMD EPYC, Intel Xeon).", "r²SCAN+rVV10 force constants in VASP, 4 runs (99 to 104 atoms): 1,089 to 3,893 s each on 16 vCPUs (AMD EPYC, Intel Xeon).", "r²SCAN+rVV10 elastic constants in VASP, 6 runs (99 to 104 atoms): 1,371 to 5,743 s each on 16 vCPUs (AMD EPYC, Intel Xeon).", "HSE06 levels in VASP, 4 runs (99 to 104 atoms): 401 to 632 s each on 16 vCPUs (AMD EPYC, Intel Xeon).", "r²SCAN optical spectrum in VASP, 4 runs (99 to 104 atoms): 1,191 to 1,740 s each on 16 vCPUs (AMD EPYC, Intel Xeon)."]}